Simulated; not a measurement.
{"formula": "La2Sc3Pt4", "space_group": "P2_1/c", "property": "plasma frequency and Fermi velocity", "method": {"name": "r²SCAN", "program": "The DFT code and BoltzTraP2 26.3.1", "known_error": "In our tests on 28 metals, its plasma frequencies missed the measured ones by 13% in the median and were mostly too high, most of all in the magnets Fe and FeSn, at 1.7 and 2.6 times the measured."}, "notes": ["BoltzTraP2 interpolated the bands from 2954 irreducible k-points. The sums over the Fermi surface are at 300 K, without spin–orbit coupling. The plasma frequency is Drude's, unscreened. All electrons are taken to have one mean free path λ, which isn't calculated. Correlations that make electrons heavier are left out."], "structure": {"cell": {"a": 7.275, "b": 7.329, "c": 7.906, "beta": 110.31}, "sites": [["La", "4e", 0.3075, 0.1723, 0.419], ["Sc", "2a", 0, 0, 0], ["Sc", "4e", 0.2467, 0.6541, 0.2501], ["Pt", "4e", 0.0093, 0.6438, 0.8792], ["Pt", "4e", 0.4016, 0.5524, 0.6284]], "relaxed_in": "r²SCAN", "starting_structure": "a calculated one from the Alexandria database"}, "values": {"plasma_frequency_eV": 2.03, "rms_fermi_velocity_1e5_m_per_s": 2.07, "resistivity_times_mean_free_path_1e-16_ohm_m2": 26.9, "lowest_plasma_frequency_eV": 1.55, "highest_plasma_frequency_eV": 2.65, "resistivity_times_mean_free_path_along_best_axis_1e-16_ohm_m2": 16.5, "resistivity_times_mean_free_path_along_worst_axis_1e-16_ohm_m2": 42.0}, "ground_state": {"method": "r²SCAN", "program": "dft", "energy_above_hull_meV_per_atom": 0, "magnetic_order": "none"}, "notes_on_the_results": {"notes": ["The plasma frequency is 2.65 eV at 5° from c, 1.73 along b and 1.55 at 5° from the normal to the bc plane, with a root mean square of 2.03. On their own k-mesh, these sums have 0.81 states per eV and atom at the Fermi level.", "The resistivity times λ is 16.5 × 10⁻¹⁶ Ω m² at 5° from c, 37.3 along b and 42.0 at 5° from the normal to the bc plane, with a harmonic mean of 26.9."]}, "run_times": {"this_property": ["r²SCAN single point with band energies, 13 runs (18 atoms, 120 k-points): from 27 s (bands at 63 k-points) to 95 s (bands at 738 k-points) on 16 vCPUs, summing to 14 min.", "BoltzTraP2, band interpolation and Boltzmann transport, 5 runs (18 atoms, 10 bands): from 2 s (63 irreducible k-points) to 45 s (2,954 irreducible k-points) on 4 vCPUs (AMD EPYC), summing to 59 s.", "Together these used 3.8 vCPU-hours."]}}